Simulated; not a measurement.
{"material": "amorphous SiO₂/largely crystalline HfO₂ with an oxide layer of 50% Be and 50% Ra", "family": "dipole layers between amorphous silica and largely crystalline hafnia", "design": {"dopant": "Ra", "codopant": "Be", "share": 50}, "added_cations_1e14_per_cm2": {"Be": 3.63, "Ra": 3.63}, "method": "Learned potentials made this structure. NEP89 quenched the two films, and PET-MAD relaxed them, and then, with every mass set to 25 u, melted the middle of the stack at 5000 K, held it at 3200 K for 4.5 ps, cooled it to 1400 K in 9 ps and then to 100 K, and relaxed it. r²SCAN at 500 eV (PAW, Γ point, dipole correction) then relaxed it for up to 12 steps, towards 0.12 eV/Å. Atoms tagged 0 stayed where the potentials put them, and those tagged 2 moved as one body. The undoped stacks' and crystalline oxides' values were calculated beforehand in the DFT code, with the same PAW files. A threshold shift is the vacuum step of a blank, which is the same stack with a layer of HfO₂, less this stack's.", "check_against_measurements": "This method missed its check: for six elements, differences between mean shifts were 0.32 V off, where 0.25 was allowed and predicting no change gives 0.44. That supports a large change's direction, and not its size. The other quantities are unchecked. No measured shift was compared for Be. No measured shift was compared for Ra.", "limits": "There is no silicon channel, gate metal or fixed charge, and the layer was put at the interface by hand. The potentials have no explicit long-range electrostatics. PET-MAD's energies favour large dipoles more than r²SCAN's do, so it probably exaggerates differences between layers. The slab's free faces can set its gap. The melt's height is fixed by an assumed volume for each oxide, which the added thickness mostly repeats.", "note": "This is one small glass. Its step scatters from glass to glass by 0.6 to 1.2 V, depending on the layer, so only the mean of many is a prediction. A state's shares are as the DFT code divides it among the atoms, and another division would give other shares.", "zero_of_the_shifts": "The blank only adds HfO₂ to HfO₂, which should shift nothing, yet its vacuum step lies 0.26 ± 0.05 V from that of the stack with no layer, for an unknown cause. So the zero of these shifts is unsure by about that much, and those from the blank were mostly more negative than the measured ones.", "threshold_shift_of_all_cells_V": {"mean": -0.628, "standard_error": 0.077, "cells": 128, "mean_from_the_stack_with_no_layer": -0.363}, "r2SCAN": {"vacuum_step_hafnia_less_silica_eV": -2.186, "slab_gap_eV": 3.499, "highest_filled_state_shares": {"O": 0.94, "Si": 0.03, "Hf": 0.0, "Ra": 0.0, "Be": 0.03}, "lowest_empty_state_shares": {"O": 0.39, "Si": 0.0, "Hf": 0.61, "Ra": 0.0, "Be": 0.0}, "threshold_shift_V": 0.615, "largest_force_left_eV_per_angstrom": 0.068, "dopants": {"Be": {"effective_coordination_number": 2.71, "oxygen_bond_angstrom": 1.534, "share_of_its_oxygens_on_Si": 0.89, "share_of_its_oxygens_on_Hf": 0.11}, "Ra": {"effective_coordination_number": 6.27, "oxygen_bond_angstrom": 2.823, "share_of_its_oxygens_on_Si": 0.5, "share_of_its_oxygens_on_Hf": 0.68}}, "Si_O_Si_bridges": 40, "oxygens_on_one_Si": 16, "O_O_bonds": 0}, "structure_from_the_learned_potentials": {"cell_angstrom": [10.5, 10.5, 29.0], "elements": "O Si Si O O Si Si O O Si O O O O O O Si Si O O O O O Si O O O O O Si O O Si Si Si O O O O O Si O Si O O Si O Si O O O O O O Si Si Si O Si O Si O O O O O Si Si Si O O O O O O O Hf O O Hf Hf O Hf O Hf O O Hf O O O Hf O O Hf O Hf O O Hf O O O O Hf O O O Hf Hf O O O Hf O Hf O Hf O O O Hf O Hf O Hf O O O Hf O O Hf O O Hf O Hf O O O Hf O O Ra O Ra O Ra Be O O Be Ra Be Be O O O O", "tags": "0111011010010010000011001111000001011000110100110100011000110100110110001221211212112121121222211112112222122112222121112112211212111221221121221111111111111111", "positions_angstrom": [[3.617, 1.126, 7.417], [6.83, 2.491, 13.994], [8.769, 2.117, 15.238], [0.097, 1.18, 9.996], [2.63, 7.328, 5.591], [6.943, 5.745, 11.79], [2.66, 9.684, 13.883], [6.095, 4.151, 5.828], [7.361, 6.338, 13.277], [1.507, 3.139, 6.213], [9.418, 0.23, 6.044], [1.904, 8.323, 9.979], [2.141, 4.634, 5.974], [0.182, 6.115, 6.036], [5.994, 2.725, 10.157], [10.441, 2.784, 5.881], [6.279, 2.517, 6.018], [1.749, 6.162, 6.367], [7.219, 9.412, 6.896], [8.988, 1.961, 7.967], [3.033, 0.813, 14.016], [7.339, 1.301, 15.085], [2.459, 2.173, 5.317], [8.832, 9.543, 6.997], [6.08, 4.39, 12.124], [4.245, 8.59, 10.974], [8.446, 8.081, 10.392], [2.481, 6.868, 12.109], [9.32, 8.074, 6.601], [2.61, 7.685, 8.686], [4.846, 8.746, 6.358], [6.202, 2.205, 7.617], [6.778, 5.261, 6.818], [6.944, 6.783, 14.802], [9.443, 6.507, 6.972], [5.679, 3.335, 14.653], [6.509, 1.857, 12.558], [1.699, 2.822, 7.808], [9.465, 6.393, 8.604], [7.808, 2.2, 5.566], [1.247, 2.135, 10.561], [5.824, 6.624, 11.019], [3.26, 8.761, 6.134], [0.017, 6.6, 11.117], [5.09, 1.649, 5.301], [9.194, 1.832, 6.343], [2.662, 1.676, 9.889], [2.683, 8.304, 11.396], [9.324, 9.931, 8.496], [8.198, 5.52, 10.841], [3.969, 6.852, 9.0], [2.619, 8.9, 7.612], [6.53, 4.688, 8.318], [8.396, 3.152, 14.011], [5.585, 2.874, 11.69], [3.077, 2.262, 8.444], [6.088, 8.315, 7.264], [6.265, 6.781, 6.773], [9.226, 6.682, 10.21], [0.832, 3.678, 10.55], [3.602, 1.123, 5.786], [4.06, 2.709, 12.171], [8.343, 5.433, 6.474], [1.749, 6.509, 7.974], [5.494, 6.19, 15.206], [8.926, 2.984, 16.566], [5.746, 3.326, 8.695], [9.21, 0.948, 9.221], [5.065, 7.591, 9.993], [5.972, 8.356, 8.896], [3.092, 10.142, 5.284], [4.138, 3.494, 8.544], [3.857, 8.641, 14.148], [0.275, 7.935, 21.693], [0.324, 9.686, 23.648], [3.96, 9.736, 16.713], [1.69, 9.684, 22.173], [8.019, 6.307, 15.975], [8.84, 4.782, 18.839], [6.939, 2.677, 22.191], [5.409, 8.132, 19.589], [5.528, 0.932, 21.703], [7.942, 2.918, 18.351], [6.644, 8.369, 15.036], [9.53, 4.428, 23.283], [0.99, 4.79, 17.723], [8.383, 9.682, 23.713], [0.244, 4.298, 19.502], [8.898, 7.434, 18.609], [8.05, 4.427, 21.904], [6.875, 1.201, 17.966], [6.939, 6.178, 22.191], [3.126, 9.682, 23.707], [8.384, 6.182, 23.713], [1.69, 2.683, 22.17], [3.122, 6.759, 16.279], [2.721, 9.453, 18.245], [4.314, 10.024, 19.38], [9.989, 1.108, 15.11], [6.942, 9.679, 22.186], [1.578, 9.697, 20.045], [6.744, 9.613, 20.069], [5.569, 2.678, 23.663], [5.523, 4.427, 21.705], [1.689, 6.184, 22.172], [2.805, 7.935, 21.889], [6.12, 7.757, 17.714], [8.053, 7.929, 21.899], [9.529, 7.93, 23.283], [5.216, 4.215, 19.617], [3.55, 7.698, 18.966], [5.524, 7.923, 21.704], [8.383, 2.677, 23.716], [9.531, 0.931, 23.282], [5.57, 6.176, 23.664], [1.394, 1.063, 15.626], [0.273, 4.433, 21.691], [5.731, 0.915, 19.627], [1.166, 8.064, 17.947], [6.846, 2.733, 20.119], [0.326, 2.684, 23.648], [2.371, 6.242, 18.046], [4.458, 2.411, 19.197], [4.272, 4.432, 23.285], [5.568, 9.68, 23.654], [10.473, 8.155, 19.564], [1.12, 6.197, 19.956], [2.807, 0.932, 21.887], [9.665, 9.975, 19.197], [4.272, 7.931, 23.285], [3.708, 5.012, 18.768], [6.39, 6.215, 19.899], [0.485, 0.954, 19.546], [2.803, 4.436, 21.889], [0.325, 6.182, 23.649], [4.663, 8.031, 15.853], [0.278, 0.937, 21.691], [4.273, 0.93, 23.283], [1.489, 0.649, 17.668], [1.485, 2.733, 20.054], [8.056, 0.93, 21.896], [7.492, 6.16, 18.049], [3.126, 2.683, 23.7], [3.126, 6.185, 23.704], [8.29, 9.581, 16.821], [1.481, 9.63, 14.984], [10.405, 5.104, 15.284], [1.067, 4.884, 12.973], [4.458, 2.211, 16.51], [8.329, 9.469, 9.965], [2.053, 2.865, 15.495], [9.639, 2.398, 19.232], [1.11, 6.116, 11.963], [3.73, 5.105, 13.701], [2.945, 1.813, 12.77], [0.986, 3.7, 12.064], [2.167, 9.508, 12.343], [1.501, 2.107, 12.231], [8.077, 0.46, 10.237], [6.417, 4.3, 17.943]]}, "structure_after_r2SCAN": {"cell_angstrom": [10.5, 10.5, 29.0], "elements": "O Si Si O O Si Si O O Si O O O O O O Si Si O O O O O Si O O O O O Si O O Si Si Si O O O O O Si O Si O O Si O Si O O O O O O Si Si Si O Si O Si O O O O O Si Si Si O O O O O O O Hf O O Hf Hf O Hf O Hf O O Hf O O O Hf O O Hf O Hf O O Hf O O O O Hf O O O Hf Hf O O O Hf O Hf O Hf O O O Hf O Hf O Hf O O O Hf O O Hf O O Hf O Hf O O O Hf O O Ra O Ra O Ra Be O O Be Ra Be Be O O O O", "tags": "0111011010010010000011001111000001011000110100110100011000110100110110001221211212112121121222211112112222122112222121112112211212111221221121221111111111111111", "positions_angstrom": [[3.617, 1.126, 7.417], [7.025, 2.626, 14.002], [8.962, 2.272, 15.258], [0.1, 1.201, 10.015], [2.63, 7.328, 5.591], [7.014, 5.836, 11.816], [2.784, 9.806, 13.877], [6.095, 4.151, 5.828], [7.439, 6.458, 13.29], [1.507, 3.139, 6.213], [9.418, 0.23, 6.044], [1.937, 8.38, 9.972], [2.141, 4.634, 5.974], [0.182, 6.115, 6.036], [6.023, 2.773, 10.171], [10.441, 2.784, 5.881], [6.279, 2.517, 6.018], [1.749, 6.162, 6.367], [7.219, 9.412, 6.896], [8.988, 1.961, 7.967], [3.155, 0.932, 14.018], [7.524, 1.463, 15.134], [2.459, 2.173, 5.317], [8.832, 9.543, 6.997], [6.164, 4.478, 12.128], [4.279, 8.644, 10.95], [8.499, 8.102, 10.404], [2.513, 6.981, 12.122], [9.32, 8.074, 6.601], [2.61, 7.685, 8.686], [4.846, 8.746, 6.358], [6.202, 2.205, 7.617], [6.778, 5.261, 6.818], [7.105, 6.946, 14.826], [9.443, 6.507, 6.972], [5.904, 3.504, 14.661], [6.645, 1.971, 12.587], [1.699, 2.822, 7.808], [9.465, 6.393, 8.604], [7.808, 2.2, 5.566], [1.268, 2.151, 10.574], [5.878, 6.69, 11.032], [3.26, 8.761, 6.134], [0.117, 6.631, 11.047], [5.09, 1.649, 5.301], [9.194, 1.832, 6.343], [2.671, 1.669, 9.886], [2.719, 8.396, 11.389], [9.324, 9.931, 8.496], [8.262, 5.566, 10.869], [3.969, 6.852, 9.0], [2.619, 8.9, 7.612], [6.53, 4.688, 8.318], [8.615, 3.245, 13.982], [5.679, 2.956, 11.722], [3.077, 2.262, 8.444], [6.088, 8.315, 7.264], [6.265, 6.781, 6.773], [9.284, 6.706, 10.209], [0.873, 3.698, 10.539], [3.602, 1.123, 5.786], [4.154, 2.798, 12.204], [8.343, 5.433, 6.474], [1.749, 6.509, 7.974], [5.669, 6.378, 15.302], [9.122, 3.213, 16.546], [5.746, 3.326, 8.695], [9.221, 0.956, 9.226], [5.071, 7.603, 9.995], [5.972, 8.356, 8.896], [3.092, 10.142, 5.284], [4.138, 3.494, 8.544], [4.004, 8.786, 14.133], [0.534, 8.31, 21.75], [0.583, 10.061, 23.705], [4.162, 9.986, 16.696], [1.949, 10.059, 22.23], [8.231, 6.545, 15.987], [9.134, 5.11, 18.804], [7.198, 3.053, 22.249], [5.706, 8.476, 19.625], [5.786, 1.308, 21.76], [8.212, 3.251, 18.358], [6.814, 8.545, 15.008], [9.79, 4.804, 23.341], [1.316, 5.088, 17.815], [8.642, 10.057, 23.77], [0.502, 4.645, 19.55], [9.173, 7.766, 18.643], [8.309, 4.802, 21.962], [7.12, 1.556, 18.004], [7.198, 6.554, 22.248], [3.384, 10.058, 23.765], [8.644, 6.557, 23.77], [1.949, 3.058, 22.228], [3.339, 7.007, 16.36], [3.013, 9.796, 18.298], [4.636, 10.39, 19.35], [10.156, 1.218, 15.257], [7.201, 10.055, 22.244], [1.865, 10.079, 20.115], [7.02, 9.973, 20.142], [5.828, 3.053, 23.721], [5.782, 4.802, 21.762], [1.948, 6.56, 22.23], [3.064, 8.31, 21.946], [6.378, 8.068, 17.761], [8.312, 8.305, 21.957], [9.788, 8.306, 23.34], [5.512, 4.573, 19.669], [3.83, 8.06, 19.063], [5.784, 8.298, 21.762], [8.642, 3.052, 23.774], [9.79, 1.306, 23.339], [5.828, 6.551, 23.721], [1.598, 1.211, 15.631], [0.532, 4.808, 21.749], [6.029, 1.282, 19.672], [1.456, 8.417, 18.031], [7.158, 3.086, 20.178], [0.585, 3.059, 23.706], [2.637, 6.59, 18.147], [4.743, 2.776, 19.296], [4.531, 4.807, 23.343], [5.827, 10.055, 23.711], [10.725, 8.525, 19.594], [1.365, 6.553, 20.034], [3.066, 1.307, 21.944], [9.959, 10.337, 19.204], [4.531, 8.306, 23.343], [3.997, 5.421, 18.926], [6.707, 6.582, 19.973], [0.774, 1.31, 19.559], [3.062, 4.811, 21.946], [0.584, 6.557, 23.707], [4.862, 8.263, 15.833], [0.537, 1.313, 21.748], [4.532, 1.306, 23.341], [1.8, 0.98, 17.707], [1.747, 3.091, 20.123], [8.315, 1.305, 21.954], [7.77, 6.486, 18.054], [3.385, 3.058, 23.757], [3.385, 6.56, 23.762], [8.418, 9.831, 16.835], [1.633, 9.746, 15.007], [10.686, 5.223, 15.339], [1.179, 4.945, 12.933], [4.634, 2.538, 16.593], [8.353, 9.483, 9.97], [2.14, 3.038, 15.422], [9.915, 2.745, 19.256], [1.19, 6.161, 11.943], [3.871, 5.261, 13.709], [3.031, 1.915, 12.775], [1.071, 3.758, 12.045], [2.261, 9.621, 12.344], [1.57, 2.16, 12.235], [8.086, 0.467, 10.238], [6.688, 4.642, 17.995]]}, "run_times": ["melt and quench of 2 cells with the learned potential PET-MAD, 64 runs (160 atoms): 2,158 to 6,108 s each on 4 vCPUs (AMD EPYC, Intel Xeon).", "r²SCAN relaxation, 128 runs (160 atoms): 242 to 1,417 s each on 16 vCPUs (AMD EPYC, Intel Xeon).", "HSE06 single point, 4 runs (160 atoms): 644 to 973 s each on 16 vCPUs (AMD EPYC, Intel Xeon)."]}